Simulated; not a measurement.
{"material": "amorphous SiO₂/largely crystalline HfO₂ with an oxide layer of 50% Ta and 50% Y", "family": "dipole layers between amorphous silica and largely crystalline hafnia", "design": {"dopant": "Y", "codopant": "Ta", "share": 50}, "added_cations_1e14_per_cm2": {"Ta": 3.63, "Y": 3.63}, "method": "Learned potentials made this structure. NEP89 quenched the two films, and PET-MAD relaxed them, and then, with every mass set to 25 u, melted the middle of the stack at 5000 K, held it at 3200 K for 4.5 ps, cooled it to 1400 K in 9 ps and then to 100 K, and relaxed it. r²SCAN at 500 eV (PAW, Γ point, dipole correction) then relaxed it for up to 12 steps, towards 0.12 eV/Å. Atoms tagged 0 stayed where the potentials put them, and those tagged 2 moved as one body. The undoped stacks' and crystalline oxides' values were calculated beforehand in the DFT code, with the same PAW files. A threshold shift is the vacuum step of a blank, which is the same stack with a layer of HfO₂, less this stack's.", "check_against_measurements": "This method missed its check: for six elements, differences between mean shifts were 0.32 V off, where 0.25 was allowed and predicting no change gives 0.44. That supports a large change's direction, and not its size. The other quantities are unchecked. Measured with Y alone, in other stacks: −0.14 V for 0.1 nm of its oxide, and −0.22 V for 0.7 nm (Zheng et al., IEEE Transactions on Electron Devices, 2022).", "limits": "There is no silicon channel, gate metal or fixed charge, and the layer was put at the interface by hand. The potentials have no explicit long-range electrostatics. PET-MAD's energies favour large dipoles more than r²SCAN's do, so it probably exaggerates differences between layers. The slab's free faces can set its gap. The melt's height is fixed by an assumed volume for each oxide, which the added thickness mostly repeats.", "note": "This is one small glass. Its step scatters from glass to glass by 0.6 to 1.2 V, depending on the layer, so only the mean of many is a prediction. A state's shares are as the DFT code divides it among the atoms, and another division would give other shares.", "zero_of_the_shifts": "The blank only adds HfO₂ to HfO₂, which should shift nothing, yet its vacuum step lies 0.26 ± 0.05 V from that of the stack with no layer, for an unknown cause. So the zero of these shifts is unsure by about that much, and those from the blank were mostly more negative than the measured ones. This layer's mean shift is negative from the blank and positive from the stack with no layer, so the calculation doesn't show which way it moves a threshold.", "threshold_shift_of_all_cells_V": {"mean": -0.255, "standard_error": 0.076, "cells": 125, "mean_from_the_stack_with_no_layer": 0.014}, "r2SCAN": {"vacuum_step_hafnia_less_silica_eV": -1.177, "slab_gap_eV": 4.013, "highest_filled_state_shares": {"Si": 0.0, "O": 0.95, "Hf": 0.02, "Y": 0.0, "Ta": 0.02}, "lowest_empty_state_shares": {"Si": 0.01, "O": 0.35, "Hf": 0.05, "Y": 0.03, "Ta": 0.56}, "threshold_shift_V": -0.602, "largest_force_left_eV_per_angstrom": 0.05, "dopants": {"Ta": {"effective_coordination_number": 4.49, "oxygen_bond_angstrom": 1.928, "share_of_its_oxygens_on_Si": 0.5, "share_of_its_oxygens_on_Hf": 0.3}, "Y": {"effective_coordination_number": 5.54, "oxygen_bond_angstrom": 2.276, "share_of_its_oxygens_on_Si": 0.6, "share_of_its_oxygens_on_Hf": 0.3}}, "Si_O_Si_bridges": 42, "oxygens_on_one_Si": 13, "O_O_bonds": 0}, "structure_from_the_learned_potentials": {"cell_angstrom": [10.5, 10.5, 29.0], "elements": "Si O O Si O O O O O O O O O O Si O O O O Si O Si O Si O O O Si O O Si O Si Si O O O O O Si O O Si Si Si Si Si O O O O O O Si Si O O O Si Si Si Si O O O O O O Si Si O O O O O Hf O O Hf Hf O O O Hf Hf O Hf O Hf O O Hf O O O O O O O O O O Hf Hf O Hf O Hf Hf Hf O O Hf O O O O O O O O Hf O O O O O O Hf O O Hf O Hf Hf O Hf O Hf Hf Hf O O O O O O O Y O Ta Ta O O O O O Ta Y O O O O O O Y Ta Y", "tags": "011000001100101101111111010100100110011011101011111001101100001100000110122221121212221222111222221221211121111121112211121121211222111122212122111111111111111111111111", "positions_angstrom": [[5.218, 5.362, 7.769], [2.765, 6.773, 9.698], [8.459, 3.684, 9.214], [4.324, 3.213, 5.88], [1.137, 1.319, 5.696], [6.629, 0.207, 5.899], [0.399, 10.289, 7.85], [4.559, 6.758, 7.21], [0.521, 4.394, 9.345], [3.177, 1.689, 12.395], [2.836, 3.386, 5.239], [2.194, 7.564, 6.426], [1.026, 8.698, 9.802], [7.838, 1.337, 8.016], [1.135, 2.927, 9.035], [9.217, 6.199, 9.845], [4.456, 1.588, 6.009], [9.007, 9.186, 9.587], [5.919, 5.968, 14.047], [7.862, 9.891, 13.6], [5.441, 5.363, 9.369], [4.988, 0.041, 9.657], [4.809, 1.548, 10.233], [3.381, 1.0, 13.835], [0.028, 6.51, 5.278], [8.265, 9.45, 11.977], [10.154, 7.907, 7.431], [2.738, 8.525, 9.932], [5.563, 3.87, 5.004], [4.366, 4.037, 7.303], [1.343, 6.374, 13.524], [4.326, 9.26, 6.058], [7.028, 4.199, 5.706], [9.523, 4.936, 8.928], [2.708, 8.063, 11.7], [3.38, 8.829, 8.422], [7.637, 2.713, 5.914], [6.413, 9.877, 10.17], [2.098, 1.29, 14.83], [1.472, 2.885, 5.975], [4.418, 6.226, 11.689], [8.432, 6.246, 13.115], [7.136, 5.213, 13.254], [0.607, 7.782, 6.108], [2.848, 6.498, 11.271], [0.201, 0.11, 6.229], [7.961, 10.135, 10.496], [6.668, 4.952, 11.691], [0.431, 5.565, 14.627], [6.266, 9.587, 13.731], [3.778, 9.772, 10.437], [1.792, 2.91, 7.566], [9.182, 0.542, 5.918], [5.263, 5.015, 10.934], [8.73, 2.09, 9.17], [9.522, 5.233, 7.328], [4.238, 3.805, 11.176], [2.25, 2.465, 10.096], [10.381, 8.952, 8.664], [7.81, 1.194, 6.414], [5.103, 0.162, 6.451], [3.623, 8.076, 6.997], [10.337, 1.943, 9.052], [8.331, 1.2, 10.482], [5.194, 0.178, 8.058], [0.514, 9.245, 5.394], [6.644, 5.122, 7.001], [0.252, 3.848, 5.502], [9.777, 5.136, 5.74], [3.604, 2.333, 10.975], [1.772, 5.617, 12.116], [8.309, 4.967, 5.018], [8.823, 9.962, 18.331], [5.442, 8.596, 22.171], [5.443, 5.878, 21.986], [1.945, 7.132, 23.568], [1.944, 5.878, 21.986], [3.684, 9.897, 13.903], [8.975, 6.136, 19.842], [5.44, 1.876, 23.56], [7.229, 9.977, 20.373], [3.69, 0.584, 23.924], [3.671, 10.005, 20.278], [7.191, 9.714, 22.457], [0.192, 4.469, 22.474], [1.939, 3.352, 22.178], [3.789, 8.745, 18.58], [7.189, 3.024, 23.994], [8.939, 1.877, 23.562], [8.942, 3.355, 22.181], [2.464, 7.26, 17.965], [3.894, 3.697, 18.381], [8.953, 2.227, 18.391], [7.191, 8.278, 23.99], [1.935, 0.628, 21.973], [8.946, 5.883, 21.993], [8.939, 0.63, 21.974], [1.944, 8.599, 22.17], [0.322, 7.26, 19.642], [0.19, 3.023, 23.996], [5.44, 0.626, 21.972], [7.128, 1.956, 20.076], [3.692, 4.466, 22.467], [1.854, 0.769, 19.892], [0.211, 4.77, 20.343], [5.495, 6.187, 19.933], [3.694, 8.28, 23.989], [2.003, 6.147, 19.797], [7.254, 3.415, 18.596], [0.08, 3.429, 18.732], [7.246, 4.739, 20.317], [3.722, 4.764, 20.166], [5.443, 7.13, 23.569], [5.547, 7.458, 18.225], [3.732, 7.34, 20.115], [3.459, 2.027, 19.743], [7.189, 0.582, 23.929], [3.695, 5.835, 23.941], [5.512, 9.983, 18.431], [8.727, 7.498, 18.299], [0.247, 2.039, 20.163], [3.693, 9.715, 22.453], [5.632, 4.87, 18.407], [6.79, 0.664, 16.033], [7.193, 5.835, 23.947], [1.539, 1.962, 17.828], [8.943, 8.601, 22.179], [0.115, 9.982, 20.266], [8.926, 0.816, 19.873], [5.442, 3.351, 22.175], [0.2, 5.836, 23.95], [1.939, 1.876, 23.561], [8.035, 6.326, 15.836], [5.333, 0.972, 19.813], [7.176, 8.727, 18.803], [7.191, 7.293, 20.251], [0.194, 9.717, 22.455], [0.187, 0.582, 23.93], [8.945, 7.134, 23.575], [10.436, 8.708, 18.121], [7.192, 4.469, 22.472], [9.012, 4.731, 18.401], [3.69, 3.024, 23.99], [0.197, 8.28, 23.989], [9.48, 2.552, 15.748], [5.146, 8.314, 15.66], [0.082, 7.431, 16.416], [3.833, 4.715, 16.591], [9.404, 7.44, 11.508], [0.353, 10.018, 16.449], [1.82, 0.559, 16.57], [7.831, 2.382, 15.208], [4.718, 1.489, 14.626], [0.274, 7.548, 13.178], [3.618, 10.315, 16.655], [7.544, 3.79, 13.89], [1.767, 4.644, 18.286], [9.414, 7.052, 14.949], [4.524, 7.878, 13.549], [6.999, 3.594, 16.53], [1.906, 9.837, 18.401], [8.184, 0.925, 13.822], [2.694, 6.771, 14.336], [5.41, 2.358, 18.285], [8.701, 8.771, 14.446], [1.989, 5.895, 16.366], [5.274, 10.263, 15.459], [5.898, 5.783, 16.313]]}, "structure_after_r2SCAN": {"cell_angstrom": [10.5, 10.5, 29.0], "elements": "Si O O Si O O O O O O O O O O Si O O O O Si O Si O Si O O O Si O O Si O Si Si O O O O O Si O O Si Si Si Si Si O O O O O O Si Si O O O Si Si Si Si O O O O O O Si Si O O O O O Hf O O Hf Hf O O O Hf Hf O Hf O Hf O O Hf O O O O O O O O O O Hf Hf O Hf O Hf Hf Hf O O Hf O O O O O O O O Hf O O O O O O Hf O O Hf O Hf Hf O Hf O Hf Hf Hf O O O O O O O Y O Ta Ta O O O O O Ta Y O O O O O O Y Ta Y", "tags": "011000001100101101111111010100100110011011101011111001101100001100000110122221121212221222111222221221211121111121112211121121211222111122212122111111111111111111111111", "positions_angstrom": [[5.218, 5.362, 7.769], [2.742, 6.772, 9.668], [8.455, 3.694, 9.213], [4.324, 3.213, 5.88], [1.137, 1.319, 5.696], [6.629, 0.207, 5.899], [0.399, 10.289, 7.85], [4.559, 6.758, 7.21], [0.517, 4.402, 9.344], [3.196, 1.724, 12.329], [2.836, 3.386, 5.239], [2.194, 7.564, 6.426], [1.018, 8.695, 9.804], [7.838, 1.337, 8.016], [1.127, 2.938, 9.028], [9.21, 6.22, 9.821], [4.456, 1.588, 6.009], [9.0, 9.201, 9.559], [5.968, 6.108, 13.976], [7.894, 9.941, 13.537], [5.456, 5.388, 9.359], [4.993, 0.044, 9.65], [4.83, 1.562, 10.196], [3.42, 1.056, 13.764], [0.028, 6.51, 5.278], [8.284, 9.456, 11.94], [10.154, 7.907, 7.431], [2.732, 8.531, 9.924], [5.563, 3.87, 5.004], [4.366, 4.037, 7.303], [1.358, 6.442, 13.485], [4.326, 9.26, 6.058], [7.028, 4.199, 5.706], [9.52, 4.94, 8.927], [2.714, 8.066, 11.666], [3.38, 8.829, 8.422], [7.637, 2.713, 5.914], [6.412, 9.867, 10.162], [2.176, 1.42, 14.763], [1.472, 2.885, 5.975], [4.414, 6.244, 11.657], [8.48, 6.329, 13.095], [7.177, 5.31, 13.223], [0.607, 7.782, 6.108], [2.841, 6.495, 11.236], [0.201, 0.11, 6.229], [7.961, 10.146, 10.47], [6.7, 5.032, 11.662], [0.46, 5.677, 14.628], [6.301, 9.614, 13.669], [3.784, 9.78, 10.431], [1.792, 2.91, 7.566], [9.182, 0.542, 5.918], [5.287, 5.047, 10.923], [8.726, 2.101, 9.168], [9.522, 5.233, 7.328], [4.28, 3.824, 11.152], [2.272, 2.493, 10.062], [10.381, 8.952, 8.664], [7.81, 1.194, 6.414], [5.103, 0.162, 6.451], [3.623, 8.076, 6.997], [10.334, 1.949, 9.048], [8.317, 1.211, 10.476], [5.194, 0.178, 8.058], [0.514, 9.245, 5.394], [6.644, 5.122, 7.001], [0.252, 3.848, 5.502], [9.777, 5.136, 5.74], [3.632, 2.365, 10.92], [1.75, 5.643, 12.092], [8.309, 4.967, 5.018], [8.913, 10.246, 18.269], [5.537, 8.926, 22.098], [5.539, 6.207, 21.914], [2.041, 7.461, 23.495], [2.04, 6.208, 21.914], [3.697, 9.955, 13.821], [9.051, 6.416, 19.768], [5.535, 2.206, 23.487], [7.32, 10.296, 20.303], [3.786, 0.913, 23.852], [3.752, 10.323, 20.214], [7.286, 10.044, 22.384], [0.288, 4.798, 22.401], [2.035, 3.681, 22.105], [3.862, 9.037, 18.538], [7.284, 3.353, 23.921], [9.034, 2.206, 23.489], [9.037, 3.684, 22.108], [2.552, 7.531, 17.905], [4.01, 4.01, 18.311], [9.091, 2.502, 18.322], [7.286, 8.608, 23.917], [2.031, 0.957, 21.9], [9.041, 6.212, 21.92], [9.034, 0.959, 21.9], [2.039, 8.928, 22.097], [0.411, 7.544, 19.562], [0.285, 3.352, 23.923], [5.536, 0.955, 21.899], [7.23, 2.256, 19.974], [3.787, 4.796, 22.394], [1.945, 1.069, 19.823], [0.307, 5.08, 20.275], [5.606, 6.473, 19.85], [3.789, 8.609, 23.916], [2.098, 6.442, 19.732], [7.371, 3.676, 18.478], [0.193, 3.712, 18.685], [7.334, 5.058, 20.24], [3.851, 5.078, 20.084], [5.538, 7.46, 23.496], [5.626, 7.768, 18.167], [3.82, 7.639, 20.061], [3.53, 2.34, 19.661], [7.284, 0.911, 23.856], [3.791, 6.164, 23.868], [5.582, 10.28, 18.385], [8.792, 7.776, 18.234], [0.355, 2.346, 20.119], [3.788, 10.044, 22.38], [5.774, 5.175, 18.279], [6.857, 0.68, 15.941], [7.288, 6.164, 23.874], [1.586, 2.191, 17.741], [9.038, 8.93, 22.106], [0.209, 10.289, 20.202], [9.032, 1.113, 19.8], [5.538, 3.68, 22.102], [0.295, 6.165, 23.877], [2.034, 2.206, 23.488], [8.056, 6.468, 15.82], [5.418, 1.281, 19.744], [7.261, 9.038, 18.753], [7.274, 7.609, 20.19], [0.289, 10.046, 22.382], [0.283, 0.911, 23.857], [9.04, 7.463, 23.502], [10.493, 8.954, 18.044], [7.287, 4.798, 22.399], [9.12, 5.008, 18.33], [3.785, 3.354, 23.917], [0.292, 8.609, 23.916], [9.608, 2.56, 15.584], [5.115, 8.354, 15.575], [0.127, 7.606, 16.368], [3.918, 5.02, 16.53], [9.447, 7.475, 11.459], [0.424, 10.194, 16.372], [1.876, 0.751, 16.522], [7.941, 2.445, 15.108], [4.799, 1.531, 14.507], [0.305, 7.626, 13.136], [3.684, 10.456, 16.575], [7.607, 3.882, 13.826], [1.882, 4.905, 18.234], [9.453, 7.154, 14.928], [4.531, 7.959, 13.421], [7.169, 3.56, 16.469], [1.984, 10.109, 18.344], [8.203, 0.984, 13.696], [2.729, 6.86, 14.246], [5.485, 2.655, 18.235], [8.745, 8.87, 14.423], [2.059, 6.153, 16.322], [5.325, 10.341, 15.365], [5.85, 6.253, 16.241]]}, "run_times": ["melt and quench of 2 cells with the learned potential PET-MAD, 64 runs (168 atoms): 2,266 to 6,217 s each on 4 vCPUs (AMD EPYC, Intel Xeon).", "r²SCAN relaxation, 128 runs (168 atoms): 132 to 744 s each on 16 vCPUs (AMD EPYC, Intel Xeon).", "HSE06 single point, 4 runs (168 atoms): 416 to 631 s each on 16 vCPUs (AMD EPYC)."]}